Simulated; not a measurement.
{"property": "binding energies and charge levels of a defect pair", "host": "4H-SiC", "formula": "SiC", "space_group": "P6_3mc", "defect": "B on a site of C next to N on a site of C", "symbol": "B_C–N_C", "method": "The defects' values and the gaps are calculated by DFT, and not measured. The main ones are the hybrid HSE06's, with r²SCAN's beside them where those were obtained. The program is the DFT code, a plane-wave PAW code, at 420 eV, with one mean-value k-point in each supercell. In every functional the cell is held at r²SCAN's lattice, and the host's sites and the distances between them are r²SCAN's. At each charge r²SCAN relaxed many starts in the small cell (sites, bonds made or broken, spins and random moves), and the best of those in the main cell. HSE06 then relaxed the best few at the charges that might be stable, with further starts where a carrier might settle on one atom. In the main cell the lowest states' energies add r²SCAN's change from that k-point to a 2×2×2 mesh. Charged cells have Kumagai and Oba's correction (Phys. Rev. B 89, 195205), by our own code, with the static permittivity. Band edges are the perfect crystal's in the same functional, a hybrid's from a coarse mesh plus r²SCAN's change to a fine one, and they aren't shifted to the measured gap. As a check of the size, r²SCAN's lowest structures were relaxed again in the large cell. There is no spin–orbit coupling, dispersion term or vibrational energy. Each run's spin is collinear and fixed. Open shells with no net spin were tried only on dangling bonds in a covalent crystal, or where some moments had turned over by themselves. Holes on separate anions were mostly tried only with parallel spins, so their net spin is undecided.", "known_error": "Against 60 measured levels of pairs, most of them in Si and none a deep one in an oxide, this method's HSE06 missed by 0.09 eV on average and by at most 0.42, so close levels or spins may be in the wrong order, and 14 of the 60 came out metastable or at or beyond a band's edge. Against 18 measured binding energies HSE06 missed by 0.21 eV on average and by at most 0.74, nearly always binding too strongly. Other functionals' values weren't checked against measurements. Levels in wide-gap oxides and nitrides are probably less sure, since they move with the share of exact exchange. The large cell moved about 95% of r²SCAN's levels and bindings by 0.09 eV or less, though it tends to move a layered host's further. Searching 61 defects again, with three times the random moves, found a lower state in HSE06 for 5 of them, by 0.2 to 0.5 eV, and at 7 of 183 stable charges.", "definitions": "The two parts are nearest neighbours of their kinds of site, and an interstitial lies beside its partner or on an atom beside it. A binding energy is the separate parts' energy less the pair's, so it's positive where they attract. At a fixed charge the parts share it in the cheapest way that their counted states allow, which may leave a hole (h⁺) or an electron (e⁻) to the crystal. At a given Fermi level each has its own stable charge, and electrons come and go at that level. A neutral defect is the lowest of its neutral state and its charged ones with their carriers given to the crystal, at the band's edge or self-trapped. Each charge has the lowest sites, shape and spin that were found for it, so a level may join states on unlike sites. Levels are thermodynamic. Stable charges, structures and unlabelled values are HSE06's. A level at or just beyond an edge is of a localised state, and may lie inside the real gap, above all where HSE06's is too narrow. Another functional's values are for the same charges, from its own valence band, and may lie outside its own gap. They're left out where no such state was obtained in it, or its lowest isn't counted. A state isn't counted if a carrier has over 30% of its weight spread on the far half of the atoms, so shallow, hydrogen-like levels are missing, and such a donor or acceptor shows as charged across the gap. Nor is one in which the host breaks down at an extreme charge, by joining its anions with more holes than the parts bring or by further atoms leaving their sites, though most that have a milder charge's shape do count, as do most pairs with v_O at +2. Such states weren't searched in full. A state's energy is its cell's less the perfect cell's, with its electrons exchanged at the valence band's top and no reservoir for its atoms. Its nearest atoms are in Å from its middle. An atom's moment is the spin in its share of the cell, which can be a neighbour's dangling bond's. A small v is a vacancy.", "notes_with_values_in_HSE06_unless_they_name_another_method": [], "band_gap_eV": {"HSE06": 3.14, "r2SCAN": 2.6}, "binding_energies": {"at_fixed_charge": [{"reaction": "B_C(0) + N_C(+1) → B_C–N_C(+1)", "binding_eV": {"HSE06": 0.13, "r2SCAN": 0.14, "r2SCAN_in_the_large_cell": 0.2}}, {"reaction": "B_C(-1) + N_C(+1) → B_C–N_C(0)", "binding_eV": {"HSE06": 0.52, "r2SCAN": 0.52, "r2SCAN_in_the_large_cell": 0.51}}], "by_fermi_level_in_HSE06": [{"fermi_level": "the valence band's top", "reaction": "B_C(+1) + N_C(+1) + e⁻ → B_C–N_C(+1)", "binding_eV": {"HSE06": 0.03}}, {"fermi_level": "mid-gap", "reaction": "B_C(-1) + N_C(+1) → B_C–N_C(0)", "binding_eV": {"HSE06": 0.52}}, {"fermi_level": "the conduction band's bottom", "reaction": "B_C(-1) + N_C(+1) → B_C–N_C(0)", "binding_eV": {"HSE06": 0.52}}], "between_neutral_defects_in_HSE06": {"binding_eV": {"HSE06": 3.07}, "with_their_carriers_in_the_crystal": ["N_C(+1)"]}, "further_apart_in_r2SCAN": {"charge": 0, "about": "Some pairings beyond nearest neighbours, on the nearest pair's kinds of site, each relaxed once at its spin, with no search. A negative energy means that it's bound more strongly.", "pairings": [{"sites_apart_Å": 4.35, "energy_above_the_nearest_pair_eV": {"r2SCAN": 0.18}}, {"sites_apart_Å": 4.35, "energy_above_the_nearest_pair_eV": {"r2SCAN": 0.19}}, {"sites_apart_Å": 4.36, "energy_above_the_nearest_pair_eV": {"r2SCAN": 0.18}}, {"sites_apart_Å": 4.36, "energy_above_the_nearest_pair_eV": {"r2SCAN": 0.19}}]}}, "stable_charges_in_HSE06": [1, 0], "charge_transition_levels": [{"transition": "(+1/0)", "above_valence_band_eV": {"HSE06": 0.2, "r2SCAN": -0.03, "r2SCAN_in_the_large_cell": 0.01}, "below_conduction_band_in_HSE06_eV": 2.94}], "parts_alone": {"B_C": {"stable_charges_in_HSE06": [1, 0, -1], "charge_transition_levels": [{"transition": "(+1/0)", "above_valence_band_eV": {"HSE06": 0.09, "r2SCAN": -0.1, "r2SCAN_in_the_large_cell": -0.04}, "below_conduction_band_in_HSE06_eV": 3.05}, {"transition": "(0/-1)", "above_valence_band_eV": {"HSE06": 0.6, "r2SCAN": 0.34, "r2SCAN_in_the_large_cell": 0.31}, "below_conduction_band_in_HSE06_eV": 2.54}]}, "N_C": {"stable_charges_in_HSE06": [1], "charge_transition_levels": []}}, "states": [{"method": "HSE06, with r²SCAN's change to the finer mesh in its energy", "charge": 2, "stable_for_fermi_levels_eV": null, "net_spin_μB": 2, "structure": "One B lies on a 4-fold site of C, with 4 Si at 1.93 to 2.03 Å. One N lies on a 4-fold site of C, with 4 Si at 1.89 to 1.90 Å. Those two atoms are 3.06 Å apart. Its largest moments, in μB, are 0.63 on B and 0.10 on Si.", "energy_eV": {"HSE06": -37.778}, "of_which_Kumagai_Oba_correction_eV": 0.602}, {"method": "HSE06, with r²SCAN's change to the finer mesh in its energy", "charge": 1, "stable_for_fermi_levels_eV": [0.0, 0.2], "net_spin_μB": 1, "structure": "One B lies on a 4-fold site of C, with 4 Si at 1.91 to 2.01 Å. One N lies on a 4-fold site of C, with 4 Si at 1.89 to 1.91 Å. Those two atoms are 3.09 Å apart. Its largest moments, in μB, are 0.33 on B and 0.12 on Si.", "energy_eV": {"HSE06": -38.038}, "of_which_Kumagai_Oba_correction_eV": 0.153, "nearest_atoms": ["B 0.76 -0.47 1.26", "N -0.76 0.47 -1.26", "Si -0.75 0.46 -3.15", "Si -0.74 2.25 -0.60", "Si -2.30 -0.44 -0.59", "Si 0.81 -0.44 -0.66", "Si -0.81 -1.33 1.96", "Si 2.40 -1.30 1.96", "Si 0.82 1.41 1.98"], "next_state_found": {"method": "HSE06, with r²SCAN's change to the finer mesh in its energy", "higher_by_eV": {"HSE06": 0.06}, "net_spin_μB": 1, "structure": "One N lies on a 4-fold site of C, with 4 Si at 1.88 to 1.92 Å. One B lies on a 4-fold site of C, with 4 Si at 1.91 to 2.03 Å. Those two atoms are 3.09 Å apart. Its largest moments, in μB, are 0.33 on B and 0.13 on Si."}}, {"method": "HSE06", "charge": 0, "stable_for_fermi_levels_eV": [0.2, 3.14], "net_spin_μB": 0, "structure": "One B lies on a 4-fold site of C, with 4 Si at 1.89 to 1.93 Å. One N lies on a 4-fold site of C, with 4 Si at 1.88 to 1.95 Å. Those two atoms are 3.11 Å apart.", "energy_eV": {"HSE06": -37.838}, "of_which_Kumagai_Oba_correction_eV": 0, "nearest_atoms": ["B 0.78 0.45 -1.27", "N -0.78 -0.45 1.27", "Si -2.31 0.46 1.87", "Si -0.76 -2.23 1.87", "Si -0.78 -0.45 -0.68", "Si 2.35 -0.45 -0.66", "Si 0.78 2.26 -0.66", "Si 0.80 0.46 1.84", "Si 0.78 0.45 -3.19"], "next_state_found": {"method": "HSE06, with r²SCAN's change to the finer mesh in its energy", "higher_by_eV": {"HSE06": 0.06}, "net_spin_μB": 0, "structure": "One B lies on a 4-fold site of C, with 4 Si at 1.89 to 1.92 Å. One N lies on a 4-fold site of C, with 4 Si at 1.87 to 1.94 Å. Those two atoms are 3.10 Å apart."}}], "search": {"charges_tried": [-2, -1, 0, 1, 2, 3, 4], "r2SCAN_relaxations_in_the_small_cell": 346, "r2SCAN_relaxations_in_the_main_cell": 31, "HSE06_relaxations": 9}, "host_crystal": {"lattice": "relaxed in r²SCAN", "primitive_cell_Å": ["3.0775 0.0000 0.0000", "-1.5388 2.6652 0.0000", "0.0000 0.0000 10.0765"], "atoms_Å": ["Si 0.0000 0.0000 10.0762", "Si 0.0000 0.0000 5.0380", "Si 0.0000 1.7768 2.5194", "Si 1.5388 0.8884 7.5577", "C 0.0000 0.0000 1.8885", "C 0.0000 0.0000 6.9268", "C 0.0000 1.7768 4.4143", "C 1.5388 0.8884 9.4526"], "static_permittivity_in_r2SCAN_xx_yy_zz": [9.7, 9.7, 10.4], "supercells": {"small": {"atoms": 96, "nearest_image_Å": 10.7}, "main": {"atoms": 160, "nearest_image_Å": 12.3, "matrix": [[0, 4, 0], [2, -1, -1], [-5, -2, 0]], "k_point": [0.188, 0.145, 0.25]}, "large": {"atoms": 320, "nearest_image_Å": 15.9}}}, "run_times": ["search of many r²SCAN relaxations, four at a time, in the small cell, 11 runs (96 atoms): 425 to 960 s each on 16 vCPUs (AMD EPYC).", "r²SCAN relaxation, in the main cell, 36 runs: 28 to 102 s each on 8 vCPUs (AMD EPYC).", "HSE06 band edges, in the primitive cell (8 atoms): 8 s on 32 vCPUs (AMD EPYC).", "r²SCAN band edges, in the primitive cell, 2 runs (8 atoms): 6 to 10 s each on 32 vCPUs (AMD EPYC).", "HSE06 relaxation, in the main cell, 10 runs: 5 to 10 s each on one H100.", "r²SCAN single point, in the main cell on 2×2×2 k-points, 24 runs: 29 to 98 s each on 16 vCPUs (AMD EPYC).", "r²SCAN single point, in the main cell, 8 runs: 20 to 48 s each on 8 vCPUs (AMD EPYC).", "r²SCAN relaxation, in the large cell: 31 s on 32 vCPUs (AMD EPYC).", "r²SCAN relaxation, in the large cell, 2 runs: 4 to 10 s each on one H100."]}